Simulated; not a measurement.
{"formula": "Rb2NaRuF6", "space_group": "Fm-3m", "property": "orbital make-up of the electronic states", "method": {"name": "r²SCAN, with Löwdin's projections of the states", "program": "our DFT code", "known_error": "In our tests on 61 crystals, our DFT code and VASP agreed within 0.05 eV on a centre and 1 point on a share nine times in ten, but another choice of orbitals often changes a share by 10 to 60% of itself, and typically moves a centre by 0.1 eV, or by 0.3 for an early metal's d and 0.7 for a metal's p."}, "notes": ["Our DFT code projects the states on free atoms' orbitals, made orthogonal by Löwdin's method, and our own script averages over energy, so counts and shares are approximate.", "A shell's centre is the mean energy of the middle 80% of its filled states, over all its element's atoms, and its marks are the means around their 10% and 90% points. Its count includes its share of the bonds, so a formally empty shell has one too.", "What a shell has below the lowest energy that is counted, as in the 2s bands of N, O and F, is left out, so its count can be short.", "Energies are from the valence-band top, and states are counted down to −12 eV, or −17 for Rb 4p. A shell may have gaps between its marks, so its centre is a mean and needn't be a level. Weight in a distant band can pull a mark far out, and the centre too.", "The shares of the highest filled and the lowest empty state are means over any states that are degenerate with them. Those within 0.3 eV can differ, since a flatter band nearby can outweigh that state.", "The rest of the states lies in shells that aren't named, such as most elements' outer s, or in no orbital, as between the atoms. Most metals' empty p shells aren't projected on, so their neighbours' counts and shares take in part of that weight.", "These states are calculated without spin–orbit coupling, which would split Rb 4p.", "The remaining notes are on the crystal's structure and ground state.", "r²SCAN can choose the wrong magnetic order, or give one to a crystal that really has none."], "caution": "The crystal's structure or ground state is in some doubt; see the notes after the results.", "structure": {"cell": {"a": 8.502}, "sites": [["Rb", "8c", 0.25, 0.25, 0.25], ["Na", "4a", 0, 0, 0], ["Ru", "4b", 0.5, 0.5, 0.5], ["F", "24e", 0.2642, 0, 0]], "relaxed_in": "r²SCAN", "starting_structure": "a calculated one from the Materials Project"}, "values": {"filled_shells": {"Rb 4p": {"electrons_per_atom": 6.0, "centre_eV": -10.5, "lower_mark_eV": -10.6, "upper_mark_eV": -10.2}, "Ru 4d": {"electrons_per_atom": 6.1, "centre_eV": -2.37, "lower_mark_eV": -6.8, "upper_mark_eV": -0.1}, "F 2p": {"electrons_per_atom": 5.7, "centre_eV": -5.15, "lower_mark_eV": -6.6, "upper_mark_eV": -4.1}}, "shares_within_0.3_eV_of_the_valence_band_top_percent": {"Ru 4d": 80, "F 2p": 19, "the rest": 1}, "shares_within_0.3_eV_of_the_conduction_band_bottom_percent": {"Ru 4d": 83, "F 2p": 16, "the rest": 1}, "shares_of_the_highest_filled_state_percent": {"Ru 4d": 79, "F 2p": 20, "the rest": 1}, "shares_of_the_lowest_empty_state_percent": {"Ru 4d": 83, "F 2p": 15, "the rest": 2}}, "ground_state": {"method": "r²SCAN", "program": "our DFT code", "energy_above_hull_meV_per_atom": 0, "magnetic_order": "antiferromagnetic", "kind_of_order_is_decided_in_this_method": false}, "notes_on_the_results": {"notes": ["The highest energy at which Rb 4p holds most of the states is −10.26 eV, and the next band begins 2.90 eV above that.", "The remaining notes are on the crystal's structure and ground state.", "The magnetic order is undecided, since the lowest states are too close to rank with confidence.", "A distortion to a lower symmetry strains the crystal by up to 1.1% and shifts atoms by up to 0.02 Å, which is averaged out in the structure that is given.", "Without a U, the gap in r²SCAN of a compound with moments on an open d shell can be several times too narrow.", "The ground state leaves out spin–orbit coupling, which is strong on Ru, and can change or remove the moments, and with them the order and any gap."]}, "run_times": {"this_property": ["Our DFT code, r²SCAN single point with density of states (20 atoms, 100 k-points, 567-point k-mesh for the density of states, spin-polarised): 2.1 min on 16 vCPUs (Intel Xeon)."]}}